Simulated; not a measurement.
{"material": "amorphous Si₇₈C₂₂ at 2.298 g/cm³", "family": "covalent amorphous films", "design": {"base": "Si", "second": "C", "second_percent": 22, "third": null, "third_percent": 0, "fourth": null, "fourth_percent": 0, "packing": 95}, "nominal_atomic_percent": {"C": 22.0, "Si": 78.0}, "method": "One cell of this glass, which learned potentials quenched from the melt and DFT then relaxed. One cell's values scatter about the glass's. Springs hindered gas molecules from forming while it was hot, and where there is Si they also hinder any O from bonding to C or H. The density is an input. So fast a quench leaves far more dangling bonds than a real film has, and the composition may really crystallise or unmix. VASP then calculated the cells in r²SCAN+rVV10 at one k-point, without spin. A cell counts as relaxed if no force is over 0.15 eV/Å. A learned potential proposes how the ions follow a strain or a field, and directions in which it slides are pinned. That can leave one cell's modulus a fifth too high. The moduli are Voigt's averages, an upper bound. Neighbours are counted within 0.4 Å of the sum of their covalent radii but not across four-membered rings, and their means are over the atoms other than hydrogen. The mean bond length averages each kind of bond's median, and leaves out bonds to hydrogen. The formation energy is from the elements' crystals and molecules, whose runs had their own cutoff and k-meshes, with no correction. The electrons' responses are plain r²SCAN's. The spectrum is of independent electrons on a finer mesh, with the empty bands raised by HSE06's shift. The index is at 633 nm, from ε∞ in a finite field, with that spectrum's dispersion. A defect's absorption can pull a cell's index below √ε∞.", "check_against_measurements": {"summary": "Against measurements on deposited films, at their measured densities, this method's mean error, and its root-mean-square error in a change, were: Young's modulus 15% high and 31% (9 cases, and 4 with no value); index 31% high and 76% (10 cases, and 7 with no value); dielectric constant κ 4% low and 23% (13 cases, and 1 with no value). Over amorphous materials of all sorts, they were 1% high and 2% for 50 bond lengths, and 1% high and 13% for 53 coordination numbers. The index did no better than predicting no change. No formation energy or thermal conductivity was compared.", "properties": {"Young's modulus": {"bar": "missed, with an error in a change of 31%, against a bar of 22% and 143% for predicting no change", "least_change_taken_as_resolved": "37%"}, "dielectric constant κ": {"bar": "missed, with an error in a change of 23%, against a bar of 15% and 40% for predicting no change", "least_change_taken_as_resolved": "27%"}, "mean bond length": {"bar": "missed, with an error in a change of 2.7% among films, against a bar of 2% and 22% for predicting no change", "least_change_taken_as_resolved": "4%"}, "mean coordination number": {"bar": "missed, with an error in a change of 13% (15% among films), against a bar of 10% and 69% for predicting no change", "least_change_taken_as_resolved": "17%"}}, "failed": {"refractive index": "an error in a change of 76%, against a bar of 3.5% and 18% for predicting no change"}}, "atoms_in_the_cell": {"C": 22, "Si": 78}, "density_g_per_cm3": 2.298, "youngs_modulus_gpa": 126.353, "mean_coordination": 3.86, "mean_bond_length_angstrom": 2.19, "formation_energy_ev_per_atom": 0.316, "pressure_gpa": -6.342, "bulk_modulus_gpa": 68.24, "shear_modulus_gpa": 53.027, "hse06_gap_between_levels_at_gamma_ev": 0.277, "failures": ["It gave no response to a field. Its ε∞ was very uneven or far too large, as a level in the gap can make it, and is left out."], "structure_from_the_learned_potential": {"cubic_cell_side_angstrom": 12.105, "positions_angstrom": {"C": [[6.791, 2.246, 2.65], [7.564, 4.32, 6.452], [2.197, 2.839, 0.871], [1.805, 3.211, 4.039], [11.154, 0.693, 7.546], [4.832, 3.488, 5.077], [4.086, 1.297, 2.797], [2.795, 5.599, 6.182], [6.23, 11.548, 1.177], [3.302, 4.933, 11.619], [4.895, 7.26, 8.026], [5.248, 1.824, 7.643], [6.604, 4.62, 0.524], [9.34, 4.203, 2.068], [3.133, 2.074, 10.007], [2.35, 2.725, 7.046], [6.807, 5.47, 3.48], [5.944, 0.657, 5.123], [4.166, 4.309, 2.358], [5.096, 2.061, 11.948], [4.708, 4.306, 8.134], [4.624, 9.465, 10.214]], "Si": [[5.552, 1.275, 1.498], [0.788, 1.633, 4.527], [6.173, 0.802, 8.925], [4.453, 0.807, 10.594], [9.621, 10.943, 0.244], [1.351, 1.412, 10.117], [0.787, 1.753, 0.432], [6.579, 9.814, 10.23], [2.968, 3.724, 5.551], [2.225, 0.9, 6.389], [11.83, 3.037, 9.576], [7.743, 7.72, 10.467], [6.078, 4.519, 9.415], [9.965, 0.689, 1.739], [0.482, 4.659, 3.925], [4.256, 8.999, 8.389], [7.979, 1.395, 10.386], [5.622, 11.048, 4.416], [11.354, 7.748, 8.684], [9.86, 5.46, 0.668], [8.657, 8.674, 3.128], [3.835, 6.644, 4.939], [3.656, 5.829, 7.945], [5.827, 6.77, 9.621], [7.251, 10.866, 2.747], [4.711, 0.46, 6.508], [11.602, 7.538, 6.235], [0.896, 5.616, 6.068], [4.385, 7.811, 11.157], [11.604, 4.049, 11.69], [5.008, 4.938, 3.835], [6.984, 7.077, 2.34], [8.016, 5.029, 8.148], [8.137, 0.925, 3.145], [3.667, 11.498, 3.14], [5.38, 2.007, 4.004], [10.449, 9.164, 1.6], [3.725, 2.722, 8.341], [6.52, 3.188, 11.328], [0.104, 0.525, 2.372], [7.836, 0.883, 5.437], [7.389, 11.481, 11.729], [7.673, 6.194, 0.223], [8.929, 3.111, 5.636], [3.47, 3.018, 11.595], [9.585, 6.879, 4.786], [7.024, 10.833, 8.108], [10.086, 4.55, 3.824], [0.776, 12.085, 8.156], [3.006, 2.88, 2.536], [4.641, 10.468, 1.214], [5.758, 3.49, 6.732], [2.777, 6.292, 10.345], [9.088, 7.01, 8.698], [0.611, 3.601, 7.395], [5.456, 9.956, 6.535], [8.443, 10.854, 6.189], [5.633, 7.508, 6.253], [10.711, 11.099, 6.747], [1.116, 6.248, 2.219], [11.231, 11.28, 10.642], [0.655, 7.606, 10.805], [2.835, 7.743, 3.077], [10.419, 1.128, 9.346], [3.575, 10.721, 11.218], [0.445, 10.329, 1.803], [11.169, 2.174, 6.321], [4.756, 7.914, 1.499], [7.436, 5.912, 5.299], [10.063, 2.866, 0.941], [1.831, 9.893, 3.632], [7.383, 4.047, 2.234], [4.702, 5.13, 0.857], [0.393, 9.745, 5.673], [11.475, 10.077, 8.662], [1.148, 10.045, 11.535], [11.5, 7.181, 0.789], [1.709, 4.649, 0.556]]}}, "structure_relaxed_by_dft": {"cubic_cell_side_angstrom": 12.105, "positions_angstrom": {"C": [[6.788, 2.258, 2.645], [7.576, 4.305, 6.46], [2.177, 2.834, 0.858], [1.82, 3.224, 4.048], [11.12, 0.666, 7.514], [4.842, 3.497, 5.084], [4.076, 1.328, 2.784], [2.804, 5.612, 6.191], [6.209, 11.585, 1.142], [3.299, 4.924, 11.625], [4.967, 7.266, 8.048], [5.247, 1.809, 7.647], [6.621, 4.624, 0.519], [9.368, 4.198, 2.053], [3.102, 2.056, 9.993], [2.341, 2.738, 7.049], [6.827, 5.466, 3.487], [5.938, 0.677, 5.105], [4.185, 4.318, 2.364], [5.079, 2.061, 11.922], [4.714, 4.319, 8.139], [4.661, 9.441, 10.289]], "Si": [[5.543, 1.305, 1.488], [0.775, 1.655, 4.538], [6.167, 0.764, 8.917], [4.432, 0.795, 10.584], [9.625, 10.931, 0.247], [1.31, 1.407, 10.105], [0.879, 1.628, 0.432], [6.624, 9.793, 10.236], [2.987, 3.736, 5.559], [2.22, 0.914, 6.394], [11.785, 3.046, 9.566], [7.753, 7.706, 10.495], [6.098, 4.507, 9.413], [9.962, 0.665, 1.743], [0.481, 4.659, 3.939], [4.554, 9.043, 8.438], [7.979, 1.377, 10.372], [5.665, 11.067, 4.363], [11.357, 7.721, 8.684], [9.877, 5.499, 0.67], [8.611, 8.749, 3.201], [3.862, 6.655, 4.953], [3.682, 5.862, 7.945], [5.845, 6.735, 9.684], [7.253, 10.907, 2.684], [4.703, 0.422, 6.499], [11.624, 7.534, 6.247], [0.9, 5.63, 6.069], [4.397, 7.775, 11.211], [11.53, 4.126, 11.646], [5.031, 4.949, 3.851], [6.97, 7.108, 2.369], [8.064, 4.994, 8.169], [8.133, 0.936, 3.143], [3.666, 11.531, 3.147], [5.375, 2.024, 4.002], [10.426, 9.185, 1.66], [3.728, 2.733, 8.338], [6.522, 3.175, 11.308], [0.1, 0.511, 2.385], [7.84, 0.882, 5.44], [7.402, 11.487, 11.729], [7.684, 6.233, 0.266], [8.933, 3.084, 5.642], [3.449, 3.01, 11.575], [9.608, 6.847, 4.782], [6.974, 10.778, 8.052], [10.102, 4.516, 3.824], [0.743, 12.064, 8.137], [2.991, 2.903, 2.538], [4.615, 10.505, 1.221], [5.758, 3.487, 6.737], [2.777, 6.293, 10.37], [9.082, 7.024, 8.689], [0.592, 3.608, 7.39], [5.296, 10.081, 6.491], [8.403, 10.775, 6.089], [5.679, 7.531, 6.251], [10.656, 11.068, 6.707], [1.133, 6.244, 2.23], [11.197, 11.235, 10.61], [0.634, 7.582, 10.823], [2.846, 7.752, 3.1], [10.402, 1.114, 9.311], [3.557, 10.72, 11.234], [0.43, 10.31, 1.813], [11.159, 2.173, 6.318], [4.763, 8.039, 1.537], [7.454, 5.907, 5.31], [10.136, 2.842, 0.963], [1.837, 9.894, 3.633], [7.402, 4.05, 2.24], [4.718, 5.041, 0.836], [0.293, 9.727, 5.559], [11.408, 10.044, 8.626], [1.122, 10.038, 11.538], [11.493, 7.21, 0.851], [1.67, 4.647, 0.531]]}}, "run_times": ["melt and quenches on learned NEPs in LAMMPS, and an anneal on PET-MAD-S 1.6, 6 runs (100 atoms): 4,339 to 4,509 s each on 4 vCPUs (AMD EPYC).", "r²SCAN+rVV10 relaxation in VASP, 6 runs (100 atoms): 411 to 1,927 s each on 16 vCPUs (AMD EPYC).", "r²SCAN response to a field in VASP, 3 runs (100 atoms): 807 to 2,002 s each on 16 vCPUs (AMD EPYC, Intel Xeon).", "r²SCAN+rVV10 force constants in VASP, 3 runs (100 atoms): 438 to 610 s each on 16 vCPUs (AMD EPYC, Intel Xeon).", "r²SCAN+rVV10 elastic constants in VASP, 6 runs (100 atoms): 618 to 1,252 s each on 16 vCPUs (AMD EPYC, Intel Xeon).", "HSE06 levels in VASP, 4 runs (100 atoms): 96 to 405 s each on 16 vCPUs (AMD EPYC, Intel Xeon).", "r²SCAN optical spectrum in VASP, 4 runs (100 atoms): 401 to 550 s each on 16 vCPUs (AMD EPYC, Intel Xeon).", "r²SCAN response to a field in VASP, with no result: 37 s on 16 vCPUs (Intel Xeon)."]}